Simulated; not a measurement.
{"formula": "NaCuNpTe3", "space_group": "Cmcm", "property": "magnetic ground state among collinear orders", "method": {"name": "r²SCAN+rVV10", "program": "dft", "known_error": "On compounds of Ce, Yb and the actinides in our tests, it told rightly whether a magnet has a net moment or is an antiferromagnet in 29 of 41, and gave moments to 30 of 43 that have no magnetic order."}, "notes": ["The moments are spins alone, and a site's is that within a sphere whose radius is about 0.4 of its atom's shortest bond.", "A label such as Te1 counts that element's sites, in the structure's order.", "The values with spin–orbit coupling rest on a further run, with no atom moved and the spins started along c. All the others leave it out. A small change in an actinide's spin doesn't show that the coupling matters little.", "A partly filled 5f shell has several states in r²SCAN, and a calculation can end in one that is up to 0.1 eV per atom above the lowest, with another gap and another ranking of the magnetic orders.", "The moments on neptunium are the spins alone, without the orbital moment, which opposes the spin and is usually as large or larger. The real moments on neptunium, and their order, may be quite different, or they may vanish.", "The fillings of the 5f orbitals in these states weren't compared, so some of the difference between them may not be a coupling of the spins.", "With moments on an open 5f shell, the gap in r²SCAN+rVV10 was typically one to two thirds of HSE06's in our tests, both without spin–orbit coupling, which may narrow them."], "caution": "Some of these results are doubtful; see the notes after them.", "structure": {"cell": {"a": 4.266, "b": 14.368, "c": 11.312}, "sites": [["Na", "4c", 0, 0.2418, 0.25], ["Cu", "4c", 0, 0.527, 0.25], ["Np", "4a", 0, 0, 0], ["Te", "4c", 0, 0.9186, 0.25], ["Te", "8f", 0, 0.3597, 0.5709]], "relaxed_in": "r²SCAN+rVV10", "starting_structure": "a calculated one from the Alexandria database"}, "values": {"magnetic_order": "antiferromagnetic", "kind_of_order_is_decided_in_this_method": true, "net_moment_μB_per_formula_unit": 0.0, "site_moments_μB": {"Np": [3.33, -3.33], "Te1": [0.06, -0.06, 0.0]}, "with_spin_orbit": {"sizes_of_spin_moments_μB": {"Np": 3.15}}, "without_it_on_the_same_k_points": {"sizes_of_spin_moments_μB": {"Np": 3.33}}, "list_of_orders": [{"order": "spins opposed in all of the Np–Np pairs at 4.25 Å, all at 5.71 Å and half at 7.48 Å", "energy_meV_per_magnetic_atom": -31}, {"order": "the ground state's order (spins opposed in all of the Np–Np pairs at 4.25 Å, half at 5.71 Å and half at 7.48 Å)", "energy_meV_per_magnetic_atom": -31}, {"order": "spins opposed in all of the Np–Np pairs at 4.25 Å, none at 5.71 Å and half at 7.48 Å", "energy_meV_per_magnetic_atom": -30}, {"order": "spins opposed in none of the Np–Np pairs at 4.25 Å, none at 5.71 Å and all at 7.48 Å", "energy_meV_per_magnetic_atom": -17.6}, {"order": "parallel spins", "energy_meV_per_magnetic_atom": 0}]}, "ground_state": {"method": "r²SCAN+rVV10", "program": "dft", "energy_above_hull_meV_per_atom": 26}, "notes_on_the_results": {"notes": ["By their coarse meshes of k-points, the list's energies can be several meV off.", "Spins are opposed in all of the Np–Np pairs at 4.27 Å and in half at 5.66 Å. The spins form (111) layers 1.9 Å apart, two up and two down.", "This is the lowest state found from nine collinear starts. The list's distances and energies, per Np, are from rougher runs with fewer k-points, on the structure relaxed from parallel spins. With the two compared states relaxed and with the full k-points, this state lies 35 meV per Np below parallel spins. The order that is lowest in the list ends 0.1 meV per Np above this one. The list leaves out further states, from −14.4 up. In the list, the states at −17.6 and 0 are metals.", "The ground state's band edges weren't searched for again with spin–orbit coupling, so its gap with that may be too wide."]}}